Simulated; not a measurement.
{"material": "amorphous La₀.₇Si₀.₃O₁.₆₅ on Si", "family": "amorphous insulators on silicon, germanium and other cubic channels", "design": {"channel": "Si", "host": "La", "guest": "Si", "share": 0.3, "nitrogen": 0}, "what": "band alignment of amorphous La₀.₇Si₀.₃O₁.₆₅ and Si(001), as the mean of 10 stacks", "method": "A stack is periodic, with two abrupt interfaces on Si(001), and has no native oxide, interlayer, hydrogen or fixed charge. The insulator has just enough extra anions to take the electrons of the faces' cut bonds. The insulator was melted and quenched between the faces by the learned potential PET-MAD, with every mass set to 25 u, under restraints that keep the channel whole, its back bonds free of anions, the anions apart and the film unpolarised. Then r²SCAN relaxed it for up to about eight steps at one k-point, with the channel's inner planes held, and lined up the two sides by the potentials at their atoms. The insulator's edges are medians over 6 cells of the glass alone, which PET-MAD quenched and r²SCAN relaxed. They are from PBE0 with 1/ε∞ of exact exchange, in one snapshot of PET-MAD's zero-point and 300 K vibrations. The channel's edges are HSE06's at r²SCAN's lattice, with the valence edge raised as spin–orbit coupling raises r²SCAN's. The code is our DFT code, but for the channel's lattice and spin–orbit shift and the glass's ε∞, which are VASP's. The optical permittivity is from r²SCAN in VASP.", "check_against_measurements": {"summary": "This method failed its check, against internal photoemission from one group on 12 channels and photoemission from seven groups on silicon. Between channels, a change in the insulator's conduction edge over the channel's valence edge was 0.68 eV off (root mean square), where 0.5 was allowed and predicting no change gives 0.70. A change of insulator was 0.69 eV off for electrons, against 0.64, and 0.87 for holes, against 0.92. Without silica, both were about twice as far off as predicting no change. Against internal photoemission, the conduction edges of insulators other than silica lay 0.5 eV too low on silicon, on average, and 0.5 eV too high on germanium. Barriers for holes were 0.7 eV too high on average, and Al₂O₃'s and HfO₂'s on silicon 0.9 to 2.3 eV too high. Nine of the alloy channels weren't compared, SiGe among them. The channel's gap, which the barrier for electrons subtracts, is unchecked, as are the density, the permittivity and the bonds.", "properties": {}}, "caveats": ["The potential feels no long-range field, and it sets where the ions near the interface end up, and so the interface's dipole. Melting eight pairs again in r²SCAN moved their mean barriers by up to 0.7 eV, and the standard errors leave that out.", "A stack has a gap if r²SCAN gives it over 0.3 eV at its one k-point. The others are averaged in, and the mean is unsound if they are the majority.", "By our own rule, a cell is partly crystallised if its cations' strongest Bragg peak is over half a perfect crystal's. Glassy ones have 0.15 to 0.4 of it, and some lie between.", "The hybrid's gaps of these glasses can miss those of real films by about 2 eV either way. Silica's is 9.9 eV against a measured 8.9 (Afanas'ev and Stesmans, 2000)."], "against_photoemission": "This very pair wasn't compared. In the check's AlLaO₃ on Si, the insulator's conduction edge over the channel's valence edge is within 0.1 eV of one group's measured value, and the barrier for holes is 0.36 eV above what follows from that group's gap of the insulator. In the check's LaLuO₃ on Si, the insulator's conduction edge over the channel's valence edge is 0.12 eV below one group's measured value, and the barrier for holes is 0.21 eV above what follows from that group's gap of the insulator. In the check's LaScO₃ on Si, the insulator's conduction edge over the channel's valence edge is 0.18 eV below one group's measured value, and the barrier for holes is within 0.1 eV of what follows from that group's gap of the insulator. This design may miss by another amount.", "percent_of_stacks_with_a_gap": 90.0, "channel_gap_ev": 1.117, "values": {"electron_barrier_ev": 2.28, "hole_barrier_ev": 2.641, "insulator_gap_ev": 6.038, "density_g_cm3": 5.313, "optical_permittivity": 3.626}, "standard_errors_of_sampling": {"electron_barrier_ev": 0.169, "hole_barrier_ev": 0.161, "insulator_gap_ev": 0.083, "density_g_cm3": 0.022, "optical_permittivity": 0.031}, "standard_deviation_between_stacks_ev": 0.495, "with_the_glass_edges_from": {"r2scan": {"electron_barrier_ev": 1.582, "hole_barrier_ev": 1.624}, "hse06": {"electron_barrier_ev": 1.985, "hole_barrier_ev": 2.3}, "dielectric_dependent_pbe0_at_rest": {"electron_barrier_ev": 2.424, "hole_barrier_ev": 2.852}}, "partly_crystallised_but_counted_with_the_rest": {"stacks": "0 of 10", "cells_of_the_glass": "0 of 6"}, "definitions": "The barrier for holes is the channel's valence edge less the insulator's, and that for electrons is the insulator's conduction edge less the channel's. By our own rule, the glass's valence edge passes over one filled level for every 20 anions, which in oxides usually puts it 0.2 to 0.7 eV under the highest, and with nitrogen can put it further. Its conduction edge passes over up to as many empty levels that are spread over fewer than ten atoms.", "run_times": ["r²SCAN and HSE06 on the channel's crystal in our DFT code (8 atoms): 26 s on 16 vCPUs (Intel Xeon).", "melt, quench and vibrations of the glass with PET-MAD, 6 runs (98 atoms): 1,743 to 2,119 s each on 4 vCPUs (AMD EPYC).", "r²SCAN relaxation of the glass in our DFT code, 6 runs (98 atoms): 202 to 848 s each on 16 vCPUs (AMD EPYC, Intel Xeon).", "levels of the glass in our DFT code, once with HSE06 and twice with dielectric-dependent PBE0, 6 runs (98 atoms): 207 to 514 s each on 16 vCPUs (AMD EPYC).", "melt and quench of the insulator on the channel with PET-MAD, 10 runs (210 atoms): 507 to 1,157 s each on 16 vCPUs (AMD EPYC, Intel Xeon).", "r²SCAN relaxation of the stack in our DFT code, 10 runs (210 atoms): 143 to 371 s each on 16 vCPUs (AMD EPYC, Intel Xeon)."]}